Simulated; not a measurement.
{"formula": "ZnAl3", "space_group": "R-3m", "property": "Bader charges", "method": {"name": "r²SCAN, with Bader's analysis of the density", "program": "our DFT code", "known_error": "In our tests on over 100 crystals, our DFT code's and VASP's mean charges of an element differed by 0.01 e in the median, and by about 0.3 e at most, in perchlorates, where our DFT code's match a calculation with all the electrons."}, "notes": ["Sites are numbered by element in the order of the structure's list, and are given only where an element's atoms differ by 0.05 e or more.", "A Bader charge is not an oxidation state: in a salt it's usually smaller, and in an alloy it also counts how the atoms share the space.", "Our own script averages the atoms' charges, and gives any maximum of the density on a bond between two like atoms of a non-metal or metalloid to those atoms.", "Electrons between the atoms, as in an electride, count as an atom's unless the density has a maximum there."], "values": {"mean_charges_e": {"Zn": -0.39, "Al": 0.13}, "charges_of_unlike_sites_e": {"Al1": 0.01, "Al2": 0.19}, "mean_basin_volumes_Å3": {"Zn": 16.5, "Al": 15.3}}, "structure": {"cell": {"a": 2.808, "c": 27.419}, "sites": [["Zn", "3a", 0, 0, 0], ["Al", "3b", 0, 0, 0.5], ["Al", "6c", 0, 0, 0.2515]], "relaxed_in": "r²SCAN", "starting_structure": "a calculated one from the Alexandria database"}, "ground_state": {"method": "r²SCAN", "program": "our DFT code", "energy_above_hull_meV_per_atom": 19, "magnetic_order": "none"}, "run_times": {"this_property": ["Our DFT code, r²SCAN single point with Bader charges (4 atoms, 3,456 k-points): 10 s on 4 vCPUs (AMD EPYC)."]}}